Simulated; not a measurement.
{"material": "amorphous SiO₂/largely crystalline HfO₂ with an oxide layer of 75% W and 25% Ce", "family": "dipole layers between amorphous silica and largely crystalline hafnia", "design": {"dopant": "W", "codopant": "Ce", "share": 25}, "added_cations_1e14_per_cm2": {"Ce": 1.81, "W": 5.44}, "method": "Learned potentials made this structure. NEP89 quenched the two films, and PET-MAD relaxed them, and then, with every mass set to 25 u, melted the middle of the stack at 5000 K, held it at 3200 K for 4.5 ps, cooled it to 1400 K in 9 ps and then to 100 K, and relaxed it. r²SCAN at 500 eV (PAW, Γ point, dipole correction) then relaxed it for up to 12 steps, towards 0.12 eV/Å. Atoms tagged 0 stayed where the potentials put them, and those tagged 2 moved as one body. The undoped stacks' and crystalline oxides' values were calculated beforehand in the DFT code, with the same PAW files. A threshold shift is the vacuum step of a blank, which is the same stack with a layer of HfO₂, less this stack's.", "check_against_measurements": "This method missed its check: for six elements, differences between mean shifts were 0.32 V off, where 0.25 was allowed and predicting no change gives 0.44. That supports a large change's direction, and not its size. The other quantities are unchecked. No measured shift was compared for Ce. No measured shift was compared for W.", "limits": "There is no silicon channel, gate metal or fixed charge, and the layer was put at the interface by hand. The potentials have no explicit long-range electrostatics. PET-MAD's energies favour large dipoles more than r²SCAN's do, so it probably exaggerates differences between layers. The slab's free faces can set its gap. The melt's height is fixed by an assumed volume for each oxide, which the added thickness mostly repeats.", "note": "This is one small glass. Its step scatters from glass to glass by 0.6 to 1.2 V, depending on the layer, so only the mean of many is a prediction. A state's shares are as the DFT code divides it among the atoms, and another division would give other shares.", "zero_of_the_shifts": "The blank only adds HfO₂ to HfO₂, which should shift nothing, yet its vacuum step lies 0.26 ± 0.05 V from that of the stack with no layer, for an unknown cause. So the zero of these shifts is unsure by about that much, and those from the blank were mostly more negative than the measured ones.", "threshold_shift_of_all_cells_V": {"mean": -0.38, "standard_error": 0.066, "cells": 123, "mean_from_the_stack_with_no_layer": -0.108}, "r2SCAN": {"vacuum_step_hafnia_less_silica_eV": -0.058, "slab_gap_eV": 1.353, "highest_filled_state_shares": {"Si": 0.0, "O": 0.95, "Hf": 0.04, "W": 0.0, "Ce": 0.0}, "lowest_empty_state_shares": {"Si": 0.0, "O": 0.03, "Hf": 0.0, "W": 0.0, "Ce": 0.97}, "threshold_shift_V": -0.338, "largest_force_left_eV_per_angstrom": 0.111, "dopants": {"Ce": {"effective_coordination_number": 3.42, "oxygen_bond_angstrom": 2.137, "share_of_its_oxygens_on_Si": 0.14, "share_of_its_oxygens_on_Hf": 0.71}, "W": {"effective_coordination_number": 5.06, "oxygen_bond_angstrom": 1.871, "share_of_its_oxygens_on_Si": 0.13, "share_of_its_oxygens_on_Hf": 0.81}}, "Si_O_Si_bridges": 44, "oxygens_on_one_Si": 8, "O_O_bonds": 0}, "structure_from_the_learned_potentials": {"cell_angstrom": [10.5, 10.5, 31.0], "elements": "Si O O Si Si Si Si O O Si Si O Si O O O O O O Si O O Si O O O O Si O Si O Si O O O O O O Si O O O Si O Si O Si Si O Si O Si Si O O Si O O O O O O O Si O Si O O O O O O O O O O Hf O O O O O O Hf Hf O Hf Hf Hf Hf O Hf O O Hf Hf Hf O O O O O O Hf Hf O O O O O O O Hf O O Hf O O O O O Hf O Hf O O O O O O O Hf O Hf O Hf Hf O O O Hf O Hf Hf W O O O O O W Ce W O Ce O O O O W O O O O O W O O O O O W O O", "tags": "111001111100101010001101100110101000101010111000011100101001101101110101111211211211111112111211211121221121112122111221211122121221121121112211111111111111111111111111111111", "positions_angstrom": [[0.941, 9.651, 15.058], [4.404, 4.616, 10.462], [3.421, 8.578, 11.79], [3.596, 3.694, 6.46], [5.059, 10.08, 8.28], [7.208, 5.79, 13.192], [1.828, 5.671, 12.58], [8.704, 2.349, 12.664], [1.922, 9.572, 13.739], [1.925, 8.661, 12.405], [6.963, 6.134, 8.047], [6.933, 4.547, 8.338], [9.856, 9.635, 10.868], [4.485, 0.013, 5.07], [5.932, 5.073, 12.592], [4.47, 0.942, 7.584], [2.347, 1.632, 12.789], [0.477, 1.61, 7.727], [4.698, 9.013, 7.132], [1.615, 8.083, 6.919], [3.386, 5.364, 12.824], [10.225, 5.79, 9.197], [4.222, 6.594, 6.413], [2.626, 6.151, 18.571], [7.757, 3.7, 10.641], [10.227, 4.294, 7.069], [6.672, 10.283, 8.447], [4.594, 9.49, 11.132], [4.521, 2.963, 12.484], [5.058, 1.201, 6.067], [3.112, 2.978, 19.354], [3.952, 9.093, 5.668], [10.032, 0.04, 9.554], [4.401, 7.62, 5.132], [2.312, 8.982, 5.71], [0.42, 6.954, 6.847], [1.485, 7.215, 12.995], [8.428, 6.353, 7.345], [4.294, 3.286, 9.514], [5.656, 6.439, 7.155], [0.828, 9.071, 11.289], [4.059, 3.789, 8.008], [3.627, 1.772, 11.824], [3.298, 2.236, 10.282], [7.154, 3.231, 9.228], [4.502, 2.638, 5.616], [7.608, 0.792, 7.548], [0.862, 3.185, 7.544], [8.03, 2.126, 8.419], [7.289, 7.83, 10.828], [4.724, 4.363, 17.789], [0.618, 4.723, 10.043], [9.959, 5.845, 7.586], [2.048, 3.235, 6.444], [8.731, 8.512, 10.541], [10.395, 0.1, 7.981], [6.92, 6.949, 9.493], [1.39, 3.783, 8.971], [3.802, 5.15, 5.812], [4.232, 9.67, 9.57], [4.551, 0.441, 11.809], [8.996, 0.065, 7.119], [10.255, 3.805, 11.052], [4.538, 4.523, 12.082], [0.916, 9.347, 7.72], [8.85, 3.697, 11.818], [5.734, 2.533, 9.534], [6.07, 8.855, 11.166], [6.688, 1.162, 6.232], [1.629, 5.537, 10.978], [2.917, 7.122, 7.328], [7.468, 7.101, 12.279], [9.846, 4.371, 19.149], [0.611, 6.241, 20.872], [2.746, 3.682, 15.016], [6.868, 0.244, 25.93], [6.022, 0.669, 15.836], [4.482, 0.238, 17.193], [8.798, 6.02, 24.29], [6.421, 9.524, 19.06], [3.938, 10.339, 21.934], [10.062, 3.98, 23.549], [3.812, 10.172, 19.446], [9.982, 7.791, 20.01], [2.763, 1.643, 14.761], [4.535, 0.98, 14.602], [4.755, 8.803, 18.034], [5.47, 6.716, 21.393], [0.305, 2.367, 22.549], [5.396, 5.82, 24.8], [10.257, 9.709, 20.877], [5.728, 2.265, 23.101], [8.581, 7.814, 16.216], [3.709, 9.412, 24.758], [5.719, 9.984, 20.955], [10.412, 5.906, 22.874], [7.735, 7.598, 23.584], [9.966, 2.075, 20.718], [1.463, 3.597, 21.283], [6.017, 9.127, 16.317], [6.781, 4.822, 25.774], [9.278, 7.615, 22.1], [0.501, 7.521, 24.054], [5.628, 9.863, 24.74], [2.059, 9.971, 20.562], [6.557, 8.39, 21.862], [7.542, 2.687, 23.84], [6.436, 6.036, 23.05], [4.248, 5.686, 15.883], [3.927, 7.184, 22.578], [2.12, 2.483, 23.675], [7.253, 3.236, 19.763], [2.873, 0.555, 23.502], [6.194, 7.891, 24.91], [8.748, 4.91, 21.549], [8.639, 3.078, 16.758], [3.826, 5.178, 20.972], [6.514, 0.276, 23.123], [4.754, 4.107, 23.777], [7.903, 0.029, 16.931], [3.642, 6.552, 25.302], [3.029, 4.06, 22.626], [6.261, 7.255, 17.708], [2.55, 6.816, 20.652], [8.677, 9.278, 24.201], [10.021, 0.812, 23.645], [6.832, 2.433, 16.232], [9.033, 2.407, 25.879], [1.871, 8.366, 21.792], [1.969, 5.646, 23.268], [4.589, 1.298, 24.326], [0.881, 2.989, 19.354], [3.394, 2.343, 16.833], [8.311, 0.936, 24.761], [1.739, 0.994, 19.008], [10.353, 9.289, 22.982], [8.435, 4.063, 24.975], [10.458, 6.974, 18.034], [8.334, 6.666, 19.586], [7.099, 0.88, 20.901], [2.592, 7.679, 24.058], [1.587, 9.61, 23.806], [5.093, 3.736, 19.768], [6.155, 5.604, 16.628], [1.64, 7.259, 17.488], [9.298, 0.012, 12.088], [1.529, 0.454, 15.787], [9.722, 2.056, 18.105], [8.57, 4.913, 12.88], [5.221, 1.779, 19.092], [3.069, 4.409, 16.628], [10.189, 6.147, 14.927], [3.573, 1.38, 18.448], [1.601, 3.93, 17.639], [8.636, 0.785, 19.55], [9.697, 4.527, 15.85], [1.515, 8.321, 19.321], [0.792, 8.25, 15.851], [6.245, 5.384, 20.117], [7.684, 8.768, 17.354], [0.786, 4.916, 13.529], [9.36, 1.916, 15.109], [7.261, 0.329, 14.133], [4.387, 7.809, 19.972], [7.11, 5.927, 14.799], [8.254, 4.838, 19.865], [1.762, 5.926, 16.161], [7.624, 4.675, 17.589], [8.955, 9.071, 18.709], [2.987, 8.48, 17.172], [9.939, 9.944, 14.482], [8.894, 0.835, 13.759], [1.583, 0.847, 21.869], [4.61, 2.78, 21.577]]}, "structure_after_r2SCAN": {"cell_angstrom": [10.5, 10.5, 31.0], "elements": "Si O O Si Si Si Si O O Si Si O Si O O O O O O Si O O Si O O O O Si O Si O Si O O O O O O Si O O O Si O Si O Si Si O Si O Si Si O O Si O O O O O O O Si O Si O O O O O O O O O O Hf O O O O O O Hf Hf O Hf Hf Hf Hf O Hf O O Hf Hf Hf O O O O O O Hf Hf O O O O O O O Hf O O Hf O O O O O Hf O Hf O O O O O O O Hf O Hf O Hf Hf O O O Hf O Hf Hf W O O O O O W Ce W O Ce O O O O W O O O O O W O O O O O W O O", "tags": "111001111100101010001101100110101000101010111000011100101001101101110101111211211211111112111211211121221121112122111221211122121221121121112211111111111111111111111111111111", "positions_angstrom": [[1.121, 9.614, 15.021], [4.478, 4.615, 10.447], [3.499, 8.48, 11.754], [3.596, 3.694, 6.46], [5.059, 10.08, 8.28], [7.315, 5.755, 13.179], [1.899, 5.604, 12.562], [8.76, 2.249, 12.595], [1.987, 9.535, 13.63], [1.996, 8.574, 12.341], [6.963, 6.134, 8.047], [6.933, 4.547, 8.338], [9.955, 9.566, 10.835], [4.485, 0.013, 5.07], [5.994, 5.094, 12.612], [4.47, 0.942, 7.584], [2.468, 1.668, 12.852], [0.477, 1.61, 7.727], [4.698, 9.013, 7.132], [1.615, 8.083, 6.919], [3.451, 5.303, 12.795], [10.229, 5.79, 9.199], [4.222, 6.594, 6.413], [2.919, 6.067, 18.483], [7.758, 3.678, 10.638], [10.227, 4.294, 7.069], [6.672, 10.283, 8.447], [4.646, 9.442, 11.127], [4.669, 2.929, 12.431], [5.058, 1.201, 6.067], [3.385, 2.871, 19.353], [3.952, 9.093, 5.668], [10.075, 0.034, 9.562], [4.401, 7.62, 5.132], [2.312, 8.982, 5.71], [0.42, 6.954, 6.847], [1.556, 7.147, 12.984], [8.428, 6.353, 7.345], [4.312, 3.283, 9.511], [5.656, 6.439, 7.155], [0.915, 8.927, 11.183], [4.059, 3.789, 8.008], [3.703, 1.762, 11.826], [3.319, 2.246, 10.3], [7.152, 3.227, 9.223], [4.502, 2.638, 5.616], [7.608, 0.792, 7.548], [0.862, 3.185, 7.544], [8.03, 2.126, 8.419], [7.348, 7.808, 10.821], [4.994, 4.263, 17.779], [0.622, 4.716, 10.038], [9.959, 5.845, 7.586], [2.048, 3.235, 6.444], [8.782, 8.496, 10.509], [10.395, 0.1, 7.981], [6.938, 6.941, 9.493], [1.39, 3.783, 8.971], [3.802, 5.15, 5.812], [4.265, 9.635, 9.572], [4.567, 0.394, 11.793], [8.996, 0.065, 7.119], [10.274, 3.769, 11.024], [4.635, 4.5, 12.065], [0.916, 9.347, 7.72], [8.876, 3.626, 11.792], [5.74, 2.51, 9.509], [6.133, 8.829, 11.18], [6.688, 1.162, 6.232], [1.657, 5.509, 10.965], [2.917, 7.122, 7.328], [7.586, 7.059, 12.254], [10.118, 4.255, 19.102], [0.904, 6.132, 20.82], [3.04, 3.683, 15.027], [7.173, 0.123, 25.894], [6.224, 0.587, 15.801], [4.705, 0.149, 17.154], [9.103, 5.899, 24.254], [6.659, 9.478, 19.02], [4.23, 10.198, 21.904], [10.367, 3.859, 23.512], [4.069, 10.076, 19.419], [10.25, 7.674, 19.974], [2.989, 1.635, 14.793], [4.744, 0.945, 14.573], [5.002, 8.713, 18.013], [5.766, 6.605, 21.354], [0.605, 2.243, 22.528], [5.7, 5.699, 24.763], [10.538, 9.593, 20.834], [6.024, 2.17, 23.085], [8.812, 7.734, 16.178], [4.013, 9.291, 24.722], [6.003, 9.884, 20.941], [10.716, 5.783, 22.84], [8.039, 7.477, 23.547], [10.271, 1.959, 20.686], [1.746, 3.497, 21.264], [6.252, 9.039, 16.293], [7.085, 4.701, 25.737], [9.578, 7.491, 22.066], [0.805, 7.4, 24.017], [5.933, 9.742, 24.703], [2.322, 9.858, 20.521], [6.853, 8.279, 21.8], [7.847, 2.566, 23.804], [6.727, 5.927, 23.001], [4.47, 5.722, 15.966], [4.209, 7.063, 22.515], [2.425, 2.362, 23.638], [7.55, 3.099, 19.689], [3.177, 0.434, 23.466], [6.498, 7.77, 24.874], [9.023, 4.764, 21.52], [8.854, 2.997, 16.739], [4.118, 5.059, 20.93], [6.818, 0.155, 23.086], [5.059, 3.986, 23.74], [8.144, -0.054, 16.89], [3.946, 6.431, 25.265], [3.325, 3.946, 22.593], [6.544, 7.194, 17.73], [2.842, 6.702, 20.609], [8.981, 9.157, 24.165], [10.325, 0.691, 23.609], [7.052, 2.334, 16.23], [9.337, 2.286, 25.843], [2.159, 8.254, 21.744], [2.273, 5.525, 23.231], [4.893, 1.177, 24.29], [1.162, 2.897, 19.348], [3.633, 2.287, 16.835], [8.615, 0.815, 24.724], [1.99, 0.901, 18.972], [10.662, 9.166, 22.952], [8.739, 3.942, 24.938], [10.714, 6.92, 17.964], [8.613, 6.548, 19.575], [7.395, 0.787, 20.88], [2.896, 7.558, 24.021], [1.891, 9.489, 23.77], [5.388, 3.602, 19.744], [6.389, 5.557, 16.633], [1.912, 7.21, 17.442], [9.508, -0.088, 12.12], [1.761, 0.388, 15.754], [9.943, 1.946, 18.055], [8.633, 4.829, 12.864], [5.49, 1.656, 19.061], [3.328, 4.377, 16.661], [10.389, 6.11, 14.971], [3.831, 1.282, 18.423], [1.861, 3.87, 17.643], [8.903, 0.705, 19.518], [9.889, 4.481, 15.864], [1.79, 8.205, 19.281], [1.034, 8.197, 15.802], [6.538, 5.242, 20.103], [7.924, 8.699, 17.328], [0.877, 4.843, 13.527], [9.559, 1.921, 15.037], [7.439, 0.242, 14.101], [4.667, 7.698, 19.926], [7.275, 5.892, 14.788], [8.529, 4.719, 19.834], [1.98, 5.868, 16.123], [7.856, 4.599, 17.567], [9.171, 8.964, 18.7], [3.222, 8.456, 17.133], [10.086, 9.915, 14.548], [9.065, 0.782, 13.74], [1.876, 0.725, 21.841], [4.91, 2.648, 21.548]]}, "run_times": ["melt and quench of 2 cells with the learned potential PET-MAD, 64 runs (174 atoms): 2,205 to 5,605 s each on 4 vCPUs (AMD EPYC, Intel Xeon).", "r²SCAN relaxation, 128 runs (174 atoms): 479 to 16,549 s each on 16 vCPUs (AMD EPYC, Intel Xeon).", "HSE06 single point, 4 runs (174 atoms): 662 to 1,140 s each on 16 vCPUs (AMD EPYC, Intel Xeon)."]}